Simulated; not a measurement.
{"formula": "La2CoRu2", "space_group": "Immm", "property": "relaxed structure and formation energy", "method": {"name": "r²SCAN", "program": "dft", "known_error": "On magnetic metals in our tests, it missed measured formation enthalpies by 0.08 eV per atom and volumes by 2% on average. Its competing phases and elements may have used any of our builds. Put on one zero, their energies agreed within 0.13 meV per atom in nine of ten, but about one magnetic run in fifty ended in another state."}, "notes": ["A learned potential took the relaxation's first steps, and DFT finished it. No distortion of lower symmetry was looked for, except any that an order of spins or orbitals brings, so the crystal may be unstable against one.", "The hull is built from a list of measured and predicted phases of these elements, in the same method. Most of those were relaxed by a learned potential and then loosely by DFT, which in a few left the potential's cell as it was.", "In our tests the cohesive energies of 22 transition metals missed by 0.4 eV per atom on average, and a compound carries its elements' errors in proportion.", "The states at the Fermi level are averaged over about 0.1 eV.", "The formation energy is relative to double hcp La, ferromagnetic fcc Co (lower in r²SCAN than its usual form) and hcp Ru.", "Our list of phases has no other structure of this formula, so none was compared.", "r²SCAN puts the magnetic metals Cr, Fe and Co too low in energy beside many of their compounds, so one that has been made can seem unstable, most of all where that element is among its competing phases. In our tests, the formation energies of CoSb, Co₂P, Zr₂Co, HfCo₂, FeGe, FeSi and Cr₃Si lay about 0.1 to 0.2 eV per atom above measured ones, but those of Pt's alloys with Cr or Fe (CrPt₃, FePt, FePt₃ and Fe₃Pt) lay about as far below.", "r²SCAN can give a metal moments that are too large, or that the real one lacks, and can choose the wrong order."], "values": {"formation_energy_eV_per_atom": -0.109, "energy_above_hull_meV_per_atom": 86, "cohesive_energy_eV_per_atom": 5.14, "band_gap_eV": 0.0, "states_at_fermi_level_per_eV_per_atom": 0.75, "unenhanced_sommerfeld_coefficient_mJ_per_K2_per_mol_of_atoms": 1.78, "density_g_per_cm3": 8.5, "volume_Å3_per_atom": 21.05, "magnetic_order": "ferromagnetic", "kind_of_order_is_decided_in_this_method": true, "net_moment_μB_per_formula_unit": 2.87, "dimensions_of_bonding": 3, "is_polar": false, "nearest_neighbours_Å": {"Co–Ru": 2.47, "La–Ru": 3.05}, "neighbours": {"La": "6 Ru (4 at 3.05 and 2 at 3.06 Å), 4 Co (2 at 3.33 and 2 at 3.47 Å) and 7 La (1 at 3.50, 4 at 3.71 and 2 at 3.97 Å)", "Co": "4 Ru at 2.47 Å and 8 La (4 at 3.33 and 4 at 3.47 Å)", "Ru": "2 Co at 2.47 Å (107° apart), 2 Ru at 2.95 and 3.04 Å and 6 La (4 at 3.05 and 2 at 3.06 Å)"}, "shortest_distances_of_other_pairs_Å": {"Co–Co": 3.97}, "lowest_mixture_of_other_formulas": [{"formula": "LaRu", "space_group": "P6_3/mmc", "share_of_atoms": 0.8, "formation_energy_eV_per_atom": -0.244, "structure_is_from": "OQMD"}, {"formula": "Co", "share_of_atoms": 0.2}], "energy_above_that_mixture_meV_per_atom": 86}, "structure": {"cell": {"a": 3.968, "b": 5.989, "c": 8.859}, "sites": [["La", "4i", 0, 0, 0.3025], ["Co", "2b", 0, 0.5, 0.5], ["Ru", "4g", 0, 0.2463, 0]], "relaxed_in": "r²SCAN", "before_relaxation": {"source": "a calculated one from the Alexandria database", "space_group": "Immm", "cell": {"a": 4.038, "b": 5.899, "c": 8.861}, "sites": [["La", "4i", 0, 0, 0.3003], ["Co", "2b", 0, 0.5, 0.5], ["Ru", "4g", 0, 0.248, 0]]}}, "run_times": {"relaxation_and_ground_state": ["The learned potential PET-OMat, first guess at the structure, which DFT may not use (5 atoms): 12 s on 4 vCPUs (AMD EPYC).", "r²SCAN single point, 6 runs (5 atoms): from 9 s (96 k-points, spin-polarised) to 33 s (864 k-points, spin-polarised) on 4 vCPUs, summing to 1.8 min.", "r²SCAN single point, 6 runs (spin-polarised): from 11 s (10 atoms, 270 k-points, light settings) to 25 s (10 atoms, 432 k-points) on 16 vCPUs, summing to 1.8 min.", "r²SCAN relaxation, 5 runs (spin-polarised): from 13 s (5 atoms, 360 k-points, 6 steps) to 33 s (10 atoms, 432 k-points, 5 steps) on 16 vCPUs (AMD EPYC), summing to 1.8 min.", "r²SCAN single point with band energies (5 atoms, 864 k-points, bands at 323 k-points, spin-polarised): 41 s on 16 vCPUs (Intel Xeon).", "Together these used 75 vCPU-minutes."]}}